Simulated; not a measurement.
{"material": "GaN with Mg on 4.17% of the cation sites and Hf on 4.17% of the cation sites, stress-free", "series": ["Wurtzites with 2 Mg on cation sites and 2 Hf on cation sites, in a cell of 48 formula units, stress-free: the host changes", "GaN with 2 Mg on cation sites and 2 X on cation sites, in a cell of 48 formula units, stress-free: the element X changes", "GaN with 2 X on cation sites and 2 Hf on cation sites, in a cell of 48 formula units, stress-free: the element X changes", "GaN with n Mg on cation sites and n Hf on cation sites, in a cell of 48 formula units, stress-free: the number n changes"], "method": "Plane-wave PAW DFT in our DFT code, with static nuclei, in a neutral periodic cell of 48 formula units, Ga44Mg2Hf2N48. Structures were searched with the learned potential PET-MAD, which also proposed the steps, and relaxed on r²SCAN+rVV10's forces at the k-point (¼, ¼, ¼). Values in r²SCAN, PBEsol and LDA are each relaxed again in that functional, on its own lattice, and HSE06's are single points on the r²SCAN+rVV10 structures. Energies, gaps and charges are taken on four k-points that include Γ, after a search for lower electronic states, which also tries spin in the main method, and in the others if the gap is narrow. A gap is between the last filled and the first empty level there, a defect's included. The smooth cutoff is centred at 570 eV, or 510 eV in HSE06. The cell's size and c/a are free, and it keeps its hexagonal shape. The cations are in one fixed quasi-random arrangement. Coordinations are Hoppe's effective ones, with their weighted bond lengths. The dopants' and vacancies' sites aren't searched again in the reversed state, so it can differ in energy. Uniform reversal is a climbing elastic band on which the columns of atoms along c are held in step. The atoms are otherwise free. A barrier is its top over the starting state. That top wasn't tested for a second unstable direction, so a lower way may lie beside it. The polarisation is half the charge that a reversal moves along c, by Berry phases. Those phases, and the images' and the reversed state's energies, are at (¼, ¼, ¼). The steepest slope is the field along c at which the band's own path would run downhill throughout. Nothing is relaxed in a field, so it only estimates the intrinsic coercive field. Real films switch by nuclei and moving walls, at lower fields. The free path holds no atoms, and its barrier depends on the cell's size. It was searched with PET-MAD, on which its way between the saddles rests. The other methods have only the saddle that is highest in the main one.", "known_errors": ["The checks against measurements give mean differences, for r²SCAN+rVV10 unless another method is named. Our marks were set beforehand. A value's is in brackets, and changes between compositions or stresses have to be within 50% of their size, with 80% going the right way.", "The polarisation, against the remanent one of AlScN, AlBN, AlYN, AlGdN, GaScN and ZnMgO films: 7% off on 15 values (mark 10%); the changes are 37% off; 6 of 6 go the right way. This met our marks.", "The steepest slope of a uniform reversal's energy against its polarisation, in stress-free cells, against alloy films' coercive fields: 4.0 times as large on 9 values (mark 50%). This missed our marks. In clamped AlScN it's 6 times. Films switch by nuclei and moving walls.", "That slope's relative changes, against those of coercive fields: the changes are 39% off; 12 of 14 go the right way. This met our marks.", "Barriers have no measured values. Other dopants weren't checked, nor the effects of vacancies.", "VASP's r²SCAN+rVV10 differs by 1% on 6 barriers (of 228 meV per formula unit on average).", "In undoped crystals, on 24 barriers (of 409 meV per formula unit on average), the differences from the RPA are 3% for r²SCAN+rVV10, 4% for r²SCAN, 8% for PBEsol, 4% for LDA and 2% for HSE06.", "The free path is searched twice, the second time harder, and the lower sound one is kept. ", "Our DFT code warns that the Berry phases' mesh is coarse, but 2×2×4 k-points changed 7 polarisations by 0.2% at most.", "Another quasi-random arrangement of the dopants changed 12 uniform barriers by 4% on average, and 19 meV per formula unit at most."], "starting_state": {"r²SCAN+rVV10": {"a_A": 3.2, "c_A": 5.188, "c_over_a": 1.621, "mean_u": 0.3779, "least_and_most_buckling_of_a_column_A": [0.57, 0.66], "volume_per_cation_site_A3": 23.01, "by_element": {"Ga": {"coordination": 4.0, "bond_A": 1.947, "bader_charge_e": 1.66}, "Mg": {"coordination": 4.0, "bond_A": 2.044, "bader_charge_e": 1.7}, "Hf": {"coordination": 4.0, "bond_A": 2.036, "bader_charge_e": 2.34}, "N": {"coordination": 4.0, "bond_A": 1.954, "bader_charge_e": -1.69}}}, "gap_eV": {"r²SCAN+rVV10": 2.38, "HSE06": 3.25}}, "uniform_reversal": {"by the layered hexagonal structure": {"motion": "Each buckled layer flattens, and buckles the other way.", "barrier_meV_per_formula_unit": {"r²SCAN+rVV10": 416.8, "r²SCAN": 423.5, "PBEsol": 396.4, "LDA": 411.3, "HSE06": 418.0}, "polarisation_uC_per_cm2": {"r²SCAN+rVV10": 131.2, "r²SCAN": 130.6, "PBEsol": 130.8, "LDA": 133.5}, "steepest_slope_as_a_field_there_and_back_MV_per_cm": {"r²SCAN+rVV10": [36.5, 35.4], "r²SCAN": [35.6, 34.8], "PBEsol": [34.8, 34.0], "LDA": [36.4, 35.4]}, "reversed_state's_energy_meV_per_formula_unit": {"r²SCAN+rVV10": 0.9, "r²SCAN": 0.9, "PBEsol": 0.9, "LDA": 1.0}, "r²SCAN+rVV10": {"anions'_mean_travel_against_the_cations_A": 1.266, "effective_charge_of_an_anion_over_that_travel_e": -2.98, "images": {"charge_switched_uC_per_cm2": [0.0, 6.8, 17.7, 35.6, 61.8, 94.6, 130.7, 167.1, 200.2, 226.5, 244.3, 255.5, 262.3], "energy_meV_per_formula_unit": [0.0, 21.2, 78.1, 165.2, 275.4, 376.3, 417.4, 375.7, 273.5, 163.5, 77.3, 21.2, 0.9], "largest_force_left_eV_per_A": 0.07}}, "top": {"r²SCAN+rVV10": {"a_A": 3.33, "c_A": 4.678, "c_over_a": 1.405, "mean_u": 0.4996, "least_and_most_buckling_of_a_column_A": [0.0, 0.0], "volume_per_cation_site_A3": 22.46, "by_element": {"Ga": {"coordination": 3.6, "bond_A": 1.946, "bader_charge_e": 1.7}, "Mg": {"coordination": 4.2, "bond_A": 2.078, "bader_charge_e": 1.71}, "Hf": {"coordination": 4.5, "bond_A": 2.078, "bader_charge_e": 2.38}, "N": {"coordination": 3.6, "bond_A": 1.955, "bader_charge_e": -1.73}}}, "gap_eV": {"r²SCAN+rVV10": 1.86, "HSE06": 2.68}}}}, "lowest_free_path_found": {"search": "PET-MAD relaxed 10 paths, towards 1 reversed state. The one that was kept, by its r²SCAN+rVV10 top, began as the route by the layered hexagonal structure, taken by single columns. It has 19 high summits in PET-MAD, of which r²SCAN+rVV10 refined 1.", "barrier_meV_per_formula_unit": {"r²SCAN+rVV10": 114.4, "r²SCAN": 108.2, "PBEsol": 107.2, "LDA": 114.6, "HSE06": 104.7}, "r²SCAN+rVV10": {"barrier_eV_per_cell": 5.49, "barrier_over_the_lowest_uniform_one": 0.27, "columns_at_the_top": {"under a fifth of the way": 7, "on their way": 1, "over four fifths of the way": 16}}, "top": {"r²SCAN+rVV10": {"a_A": 3.215, "c_A": 5.27, "c_over_a": 1.639, "mean_u": 0.5446, "least_and_most_buckling_of_a_column_A": [-0.68, 0.7], "volume_per_cation_site_A3": 23.58, "by_element": {"Ga": {"coordination": 3.9, "bond_A": 1.943, "bader_charge_e": 1.67}, "Mg": {"coordination": 3.9, "bond_A": 2.046, "bader_charge_e": 1.7}, "Hf": {"coordination": 4.0, "bond_A": 2.035, "bader_charge_e": 2.35}, "N": {"coordination": 3.9, "bond_A": 1.95, "bader_charge_e": -1.7}}}, "gap_eV": {"r²SCAN+rVV10": 2.14, "HSE06": 3.0}}}, "changes": {"from": "GaN, stress-free", "the barrier to uniform reversal by the layered hexagonal structure, in meV per formula unit": {"r²SCAN+rVV10": -73.4, "r²SCAN": -71.9, "PBEsol": -71.7, "LDA": -75.7, "HSE06": -71.7, "methods_agree_on_the_sign": "yes"}, "the barrier on the lowest free path found, in meV per formula unit": {"r²SCAN+rVV10": -11.8, "r²SCAN": -11.8, "PBEsol": -11.3, "LDA": -12.0, "HSE06": -11.7, "methods_agree_on_the_sign": "yes"}, "the polarisation that reverses by the layered hexagonal structure, in μC/cm²": {"r²SCAN+rVV10": -3.0, "r²SCAN": -2.9, "PBEsol": -2.9, "LDA": -3.1, "methods_agree_on_the_sign": "yes"}}, "r²SCAN+rVV10_structure_at_the_top_by_the_layered_hexagonal_structure": {"cell_A": [[9.99, 0.0, 0.0], [0.0, 11.536, 0.0], [0.0, 0.0, 9.356]], "fractional_positions": {"Ga": "0.0028 0.0001 0.9702; 0.1691 0.2476 0.9697; 0.0010 0.1671 0.2172; 0.1653 0.4160 0.2113; 0.9974 0.0002 0.4689; 0.1628 0.2495 0.4695; 0.9999 0.1671 0.7221; 0.1633 0.4156 0.7271; 0.9988 0.5003 0.9710; 0.1653 0.7536 0.9688; 0.0035 0.6666 0.2178; 0.1672 0.9182 0.2288; 0.9943 0.4989 0.4679; 0.1623 0.7524 0.4699; 0.0014 0.6652 0.7212; 0.1660 0.9181 0.7103; 0.3326 0.0006 0.9698; 0.4980 0.2464 0.9577; 0.3337 0.1675 0.2301; 0.5004 0.4104 0.2120; 0.5034 0.2488 0.4817; 0.3322 0.1637 0.7095; 0.3342 0.4999 0.9632; 0.4990 0.7542 0.9621; 0.3301 0.6684 0.2119; 0.4966 0.9209 0.2288; 0.5021 0.7536 0.4773; 0.3301 0.6696 0.7259; 0.4996 0.9198 0.7107; 0.6651 0.9989 0.9713; 0.8329 0.2480 0.9703; 0.6648 0.1662 0.2177; 0.8329 0.4121 0.2165; 0.6703 0.9992 0.4683; 0.8330 0.2481 0.4690; 0.6680 0.1629 0.7217; 0.8369 0.4150 0.7230; 0.6669 0.4983 0.9537; 0.8362 0.7522 0.9635; 0.8363 0.9203 0.2168; 0.6706 0.4972 0.4866; 0.8363 0.7517 0.4758; 0.6696 0.6690 0.7206; 0.8350 0.9190 0.7224", "Mg": "0.3324 0.0013 0.4694; 0.5011 0.4142 0.7282", "Hf": "0.3325 0.5004 0.4742; 0.6667 0.6653 0.2189", "N": "0.0013 0.0022 0.2162; 0.1662 0.2507 0.2172; 0.9986 0.1654 0.4709; 0.1555 0.4144 0.4659; 0.0002 0.0010 0.7225; 0.1662 0.2507 0.7216; 0.0003 0.1672 0.9680; 0.1680 0.4173 0.9722; 0.9983 0.5002 0.2145; 0.1663 0.7502 0.2177; 0.9990 0.6640 0.4715; 0.1571 0.9145 0.4672; 0.0001 0.4995 0.7241; 0.1650 0.7517 0.7206; 0.0001 0.6670 0.9670; 0.1672 0.9171 0.9715; 0.3320 0.0020 0.2192; 0.4994 0.2477 0.2182; 0.3322 0.1770 0.4706; 0.5088 0.4145 0.4710; 0.3317 0.9980 0.7198; 0.5013 0.2403 0.7207; 0.3327 0.1658 0.9687; 0.4989 0.4164 0.9683; 0.3343 0.5004 0.2263; 0.4920 0.7543 0.2183; 0.3334 0.6765 0.4693; 0.5089 0.9154 0.4712; 0.3251 0.5040 0.7110; 0.5013 0.7493 0.7204; 0.3333 0.6666 0.9682; 0.4989 0.9174 0.9679; 0.6668 0.9988 0.2162; 0.8339 0.2474 0.2191; 0.6683 0.1645 0.4674; 0.8329 0.4144 0.4684; 0.6688 0.9978 0.7230; 0.8327 0.2494 0.7199; 0.6668 0.1659 0.9715; 0.8329 0.4153 0.9706; 0.6661 0.4912 0.2175; 0.8421 0.7540 0.2199; 0.6683 0.6652 0.4628; 0.8341 0.9161 0.4682; 0.6760 0.5053 0.7225; 0.8349 0.7517 0.7189; 0.6672 0.6677 0.9762; 0.8343 0.9170 0.9706"}}, "run_times": ["one route's r²SCAN+rVV10 relaxations and elastic bands in our DFT code, with starts and steps from PET-MAD (96 atoms): 1,705 s on 8 vCPUs (Intel Xeon).", "a search for paths with PET-MAD, and its r²SCAN+rVV10 saddles in our DFT code, 2 runs (96 atoms): 7,161 to 14,829 s each on 8 vCPUs (Intel Xeon).", "r²SCAN+rVV10 single points in our DFT code, with a search for lower electronic states and Bader charges (96 atoms): 2,911 s on 8 vCPUs (Intel Xeon).", "the phases, bands and saddle relaxed again in r²SCAN, in our DFT code, with steps from PET-MAD (96 atoms): 959 s on 8 vCPUs (AMD EPYC).", "r²SCAN single points in our DFT code, with a search for lower electronic states (96 atoms): 490 s on 8 vCPUs (Intel Xeon).", "the phases, bands and saddle relaxed again in PBEsol, in our DFT code, with steps from PET-MAD (96 atoms): 297 s on 8 vCPUs (AMD EPYC).", "PBEsol single points in our DFT code, with a search for lower electronic states (96 atoms): 218 s on 8 vCPUs (Intel Xeon).", "the phases, bands and saddle relaxed again in LDA, in our DFT code, with steps from PET-MAD (96 atoms): 1,107 s on 8 vCPUs (Intel Xeon).", "LDA single points in our DFT code, with a search for lower electronic states (96 atoms): 250 s on 8 vCPUs (Intel Xeon).", "HSE06 single points in our DFT code, with a search for lower electronic states (96 atoms): 1,896 s on 16 vCPUs (AMD EPYC).", "r²SCAN+rVV10 single points in our DFT code, with a search for lower electronic states and Berry phases (96 atoms): 1,056 s on 8 vCPUs (Intel Xeon).", "r²SCAN single points in our DFT code, with a search for lower electronic states and Berry phases (96 atoms): 964 s on 8 vCPUs (Intel Xeon).", "PBEsol single points in our DFT code, with a search for lower electronic states and Berry phases (96 atoms): 815 s on 8 vCPUs (Intel Xeon).", "LDA single points in our DFT code, with a search for lower electronic states and Berry phases (96 atoms): 322 s on 8 vCPUs (Intel Xeon)."]}